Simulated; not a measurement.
{"formula": "SOCl2", "space_group": "P2_1/c", "property": "Bader charges", "method": {"name": "r²SCAN+rVV10, with Bader's analysis of the density", "program": "our DFT code", "known_error": "In our tests on over 100 crystals, our DFT code's and VASP's mean charges of an element differed by 0.01 e in the median, and by about 0.3 e at most, in perchlorates, where our DFT code's match a calculation with all the electrons."}, "notes": ["A Bader charge is not an oxidation state: in a salt it's usually smaller, and in an alloy it also counts how the atoms share the space.", "Our own script averages the atoms' charges, and gives any maximum of the density on a bond between two like atoms of a non-metal or metalloid to those atoms.", "The remaining notes are on the crystal's structure and ground state.", "In a crystal of molecules, the gap in r²SCAN+rVV10 was typically 35 to 45% narrower than by G₀W₀ in our tests."], "structure": {"cell": {"a": 8.696, "b": 5.747, "c": 7.446, "beta": 100.2}, "sites": [["S", "4e", 0.1621, 0.0576, 0.2582], ["Cl", "4e", 0.2532, 0.7345, 0.9108], ["Cl", "4e", 0.3761, 0.2075, 0.2329], ["O", "4e", 0.0908, 0.2044, 0.3782]], "relaxed_in": "r²SCAN+rVV10", "starting_structure": "a calculated one from the Materials Project"}, "values": {"mean_charges_e": {"S": 1.77, "Cl": -0.26, "O": -1.25}, "mean_basin_volumes_Å3": {"S": 13.9, "Cl": 29.7, "O": 18.0}}, "ground_state": {"method": "r²SCAN+rVV10", "program": "our DFT code", "energy_above_hull_meV_per_atom": 0, "magnetic_order": "none"}, "run_times": {"this_property": ["Our DFT code, r²SCAN+rVV10 single point with Bader charges (16 atoms, 120 k-points): 20 s on 16 vCPUs (AMD EPYC)."]}}